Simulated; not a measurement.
{"material": "ZrO2 with Sc on 6.25% of the cation sites and compensating vacancies on 1.56% of the O sites, as a (111) film at -2% biaxial strain", "wanted": "its permittivity, stiffness and piezoelectric constants", "series": ["Fluorite oxides with 2 Sc on cation sites and 1 anion vacancy, in a cell of 32 formula units, as a (111) film at -2% strain: the host changes", "ZrO2 with 2 X on cation sites and 1 anion vacancy, in a cell of 32 formula units, as a (111) film at -2% strain: the element X changes", "ZrO2 with 2 Sc on cation sites and 1 anion vacancy, in a cell of 32 formula units, as a (111) film: the strain changes", "ZrO2 with 2n Sc on cation sites and n anion vacancies, in a cell of 32 formula units, as a (111) film at -2% strain: the number n changes"], "method": "Plane-wave PAW DFT in our DFT code, at 0 K, in a neutral periodic cell of 32 formula units, Zr30Sc2O63, with a smooth cutoff centred at 570 eV (510 in HSE06). Structures were searched with the learned potential PET-MAD, and relaxed on the forces of r²SCAN+rVV10. The cations are in one fixed quasi-random arrangement. Vacancies and guest anions are on the lowest sites that a search of each stress-free phase found. The search for the tetragonal phase leans against forms in which Hf and Zr lose their eighth bond, so such a form can lie lower. The film is a bulk cell with no surfaces, whose plane is held at this strain from the same composition's stress-free polar phase (positive is tensile). It can stretch and shear out of that plane. The other phases are clamped to that plane, each in the lowest of the orientations that fit it best. One that wasn't found may last in an orientation that fits less well. Values in r²SCAN, PBEsol and LDA are each relaxed again in that functional, on its own lattice. Gaps are between the last filled and the first empty level on four k-points that include Γ, after a search for lower electronic states, and HSE06's are on the r²SCAN+rVV10 structures. Optical permittivities and Born charges are by perturbation theory, on k-points that our DFT code refines. The ions' harmonic response, the stiffness and the Berry phases are by finite differences on the k-point (¼, ¼, ¼).", "definitions": "Permittivities are relative and at fixed strain, stiffnesses are at fixed field, and piezoelectric constants are the proper ones. All are those of one domain, with no part from moving walls, hopping defects or a change of phase. Axes 1, 2 and 3 are x, y and z, which lie along or near each cell's a, b and c. In the polar phase a is the long axis, and c points along the polarisation as counted from the fluorite structure. The tetragonal phase has a cell like the fluorite's, and its fourfold axis is that of its largest shift, which is usually a. d33f is along the normal of the film, with the plane across it clamped. A mean is a third of the trace. Stiffnesses are the slopes of the stress in the strained state, and C13 is that of σ3. The effective polar frequency is that at which one vibration with all the Born charges' strength would give the ions' part of the permittivity. The shifts are means along axis 3, for a field or a strain along it, and linearity is tested only there. Coordinations are Hoppe's effective ones.", "known_errors": ["Mean errors of r²SCAN+rVV10 against measurements at room temperature, with marks that were set beforehand: monoclinic and polar fluorites' static permittivity, 17% on 4 values (mark 25%); bulk yttria-stabilised zirconia's static permittivity, 21% on 4 values (mark 20%) and 44% on 1 change with doping, which misses; doped tetragonal and cubic films' static permittivity, 41% on 6 values (mark 25%), which misses; yttria-stabilised zirconia's optical permittivity, 9% on 1 value (mark 10%).", "For HfO2 and its alloys alone, the sizes were off by these amounts: static permittivity −31 to +145% (8 values).", "For ZrO2 and its alloys alone, the sizes were off by these amounts: static permittivity −11 to +27% (6 values); optical permittivity +9% (1 value).", "Laboratories differ by up to about half on these permittivities. Stiffnesses, piezoelectric constants, strained films and uncompensated vacancies weren't checked against measurements.", "Against denser k-meshes, in one or two doped cells, the semilocal permittivities, stiffnesses and e33 moved by 0.2% at most, and the shears' e by under 2%, but the one k-point splits tetragonal HfO2's two equal principal values by up to 6%.", "In 16 polar cells VASP, along our DFT code's patterns of shifts, differed on average by 2.9% in the ions' part of ε33, 3.7% in e33 and 0.6% in C33.", "In 3 doped hafnias, the standard deviation between two or three quasi-random arrangements was 0 to 2% in the monoclinic phase's mean static permittivity, 1 to 5% in the polar one's, 18 to 39% in the tetragonal one's and 7 to 43% in e33.", "In 5 doped zirconias, the standard deviation between two or three quasi-random arrangements was 0 to 1% in the monoclinic phase's mean static permittivity, 1 to 10% in the polar one's, 2 to 7% in the tetragonal one's and 3 to 32% in e33."], "phases": {"polar orthorhombic (Pca2₁)": {"mean_static_permittivity": {"r²SCAN+rVV10": 23.7, "r²SCAN": 24.3, "PBEsol": 24.9, "LDA": 23.7}, "static_permittivity_normal_to_the_film": {"r²SCAN+rVV10": 24.3, "r²SCAN": 25.0, "PBEsol": 25.6, "LDA": 24.1}, "static_permittivity_11_22_33": {"r²SCAN+rVV10": [20.1, 24.2, 26.9], "r²SCAN": [20.6, 25.1, 27.4], "PBEsol": [21.2, 26.0, 27.6], "LDA": [20.1, 24.4, 26.5]}, "mean_optical_permittivity": {"r²SCAN+rVV10": 5.01, "r²SCAN": 4.99, "PBEsol": 5.46, "LDA": 5.45}, "e33_C_per_m2": {"r²SCAN+rVV10": -1.89, "r²SCAN": -1.61, "PBEsol": -1.79, "LDA": -2.14}, "e31_C_per_m2": {"r²SCAN+rVV10": -0.87, "r²SCAN": -1.03, "PBEsol": -0.81, "LDA": -0.49}, "e32_C_per_m2": {"r²SCAN+rVV10": -1.9, "r²SCAN": -1.83, "PBEsol": -1.79, "LDA": -1.81}, "e15_C_per_m2": {"r²SCAN+rVV10": -0.11, "r²SCAN": -0.14, "PBEsol": -0.11, "LDA": -0.05}, "e24_C_per_m2": {"r²SCAN+rVV10": 0.75, "r²SCAN": 0.76, "PBEsol": 0.79, "LDA": 0.81}, "d33f_pm_per_V": {"r²SCAN+rVV10": -3.05, "r²SCAN": -3.15, "PBEsol": -2.94, "LDA": -2.72}, "C11_C22_C33_GPa": {"r²SCAN+rVV10": [406, 391, 381], "r²SCAN": [391, 391, 390], "PBEsol": [392, 378, 370], "LDA": [419, 396, 378]}, "C23_C13_C12_GPa": {"r²SCAN+rVV10": [135, 135, 176], "r²SCAN": [136, 128, 166], "PBEsol": [134, 134, 172], "LDA": [141, 152, 192]}, "C44_C55_C66_GPa": {"r²SCAN+rVV10": [84, 90, 123], "r²SCAN": [82, 85, 119], "PBEsol": [78, 85, 117], "LDA": [82, 92, 126]}, "gap_eV": {"r²SCAN+rVV10": 3.76, "r²SCAN": 3.83, "PBEsol": 3.37, "LDA": 3.33, "HSE06": 4.88}, "lattice_constants_A": {"r²SCAN+rVV10": [5.212, 5.021, 5.07], "r²SCAN": [5.226, 5.032, 5.085], "PBEsol": [5.198, 5.011, 5.059], "LDA": [5.155, 4.976, 5.019]}, "what_explains_them_in_r²SCAN+rVV10": {"angles_deg": [88.4, 88.5, 88.7], "volume_per_cation_site_A3": 33.14, "density_g_per_cm3": 6.005, "by_element": {"Sc": {"coordination": 6.3, "bond_A": 2.126, "bader_charge_e": 2.11, "mean_born_charge_e": 3.95, "shift_against_O_pm_per_MV_per_cm": 1.0, "shift_against_O_pm_per_percent_of_strain": -1.48}, "Zr": {"coordination": 6.7, "bond_A": 2.129, "bader_charge_e": 2.68, "mean_born_charge_e": 5.35, "shift_against_O_pm_per_MV_per_cm": 0.9, "shift_against_O_pm_per_percent_of_strain": -1.31}, "O": {"coordination": 3.4, "bond_A": 2.128, "bader_charge_e": -1.34, "mean_born_charge_e": -2.67}}, "mean_stress_in_the_plane_GPa": -7.9, "anions'_mean_polar_shift_A": 0.285, "vacancies'_and_guest_anions'_sites": [{"what": "anion vacancy", "bonded_sites": ["Sc", "Zr", "Zr"], "nearest_dopant_A": 2.0}], "effective_polar_frequency_per_cm": 317, "ions'_part_of_the_permittivity_33": {"linear": 21.9, "between fields of ±1 MV/cm": 21.9}, "with_the_ions_clamped": {"e33_C_per_m2": 0.63, "C33_GPa": 440}, "ions'_part_of_e33_C_per_m2": {"linear": -2.52, "between strains of ±0.5%": -2.53}}}, "tetragonal (P4₂/nmc)": {"orientation": "It has its fourfold axis at about 55° to the film's normal.", "mean_static_permittivity": {"r²SCAN+rVV10": 46.7, "r²SCAN": 42.1, "PBEsol": 52.5, "LDA": 37.7}, "static_permittivity_normal_to_the_film": {"r²SCAN+rVV10": 65.1, "r²SCAN": 53.2, "PBEsol": 74.7, "LDA": 47.4}, "static_permittivity's_principal_values": {"r²SCAN+rVV10": [19.3, 36.1, 84.6], "r²SCAN": [19.2, 38.9, 68.3], "PBEsol": [20.8, 38.8, 97.9], "LDA": [21.3, 34.1, 57.5]}, "mean_optical_permittivity": {"r²SCAN+rVV10": 5.05, "r²SCAN": 5.0, "PBEsol": 5.51, "LDA": 5.55}, "gap_eV": {"r²SCAN+rVV10": 4.48, "r²SCAN": 4.48, "PBEsol": 3.95, "LDA": 3.89, "HSE06": 5.61}, "lattice_constants_A": {"r²SCAN+rVV10": [5.181, 5.068, 5.073], "r²SCAN": [5.215, 5.084, 5.09], "PBEsol": [5.164, 5.057, 5.062], "LDA": [5.091, 5.01, 5.015]}, "share_of_Hf_and_Zr_with_eight_bonds_of_those_that_vacancies_allow": {"r²SCAN+rVV10": 0.91, "r²SCAN": 0.84, "PBEsol": 0.91, "LDA": 0.99}, "what_explains_them_in_r²SCAN+rVV10": {"angles_deg": [87.9, 88.8, 88.5], "volume_per_cation_site_A3": 33.26, "density_g_per_cm3": 5.983, "by_element": {"Sc": {"coordination": 6.3, "bond_A": 2.144, "bader_charge_e": 2.12, "mean_born_charge_e": 3.99, "shift_against_O_pm_per_MV_per_cm": 2.42}, "Zr": {"coordination": 6.7, "bond_A": 2.15, "bader_charge_e": 2.69, "mean_born_charge_e": 5.4, "shift_against_O_pm_per_MV_per_cm": 2.5}, "O": {"coordination": 3.4, "bond_A": 2.149, "bader_charge_e": -1.35, "mean_born_charge_e": -2.7}}, "mean_stress_in_the_plane_GPa": -2.3, "anions'_mean_tetragonal_shift_along_a_b_c_A": [0.25, 0.0, 0.01], "vacancies'_and_guest_anions'_sites": [{"what": "anion vacancy", "bonded_sites": ["Sc", "Zr", "Zr", "Zr"], "nearest_dopant_A": 2.0}], "effective_polar_frequency_per_cm": 212, "ions'_part_of_the_permittivity_33": {"linear": 54.0, "between fields of ±1 MV/cm": 61.8}}}, "monoclinic (P2₁/c)": {"not_found": "It relaxed to a structure nearer to the tetragonal phase. It ended 0.26 Å rms from the pure tetragonal phase, with 0 atoms over 0.7 Å from its sites, and 46% of the way to the monoclinic phase."}}, "changes": {"from": "ZrO2 with Sc on 6.25% of the cation sites and compensating vacancies on 1.56% of the O sites, as a (111) film at 0% biaxial strain", "the polar phase's static permittivity normal to the film": {"r²SCAN+rVV10": -0.2, "r²SCAN": -0.2, "PBEsol": -0.2, "LDA": -0.2, "methods_agree_on_the_sign": "too close to tell"}, "the polar phase's e33, in C/m²": {"r²SCAN+rVV10": -0.54, "r²SCAN": -0.43, "PBEsol": -0.51, "LDA": -0.65, "methods_agree_on_the_sign": "yes"}, "the polar phase's d33 with its plane clamped, in pm/V": {"r²SCAN+rVV10": -1.55, "r²SCAN": -1.58, "PBEsol": -1.59, "LDA": -1.64, "methods_agree_on_the_sign": "yes"}, "the tetragonal phase's static permittivity normal to the film, with its fourfold axis at about 55° to the film's normal": {"r²SCAN+rVV10": 21.5, "r²SCAN": 3.8, "PBEsol": 28.7, "LDA": 10.3, "methods_agree_on_the_sign": "yes"}}, "r²SCAN+rVV10_structure_of_the_polar_phase": {"cell_A": [[10.422, 0.122, 0.156], [0.112, 10.039, 0.156], [0.112, 0.122, 10.139]], "fractional_positions": {"Sc": "0.9854 0.9956 0.9977; 0.7736 0.4707 0.7398", "Zr": "0.9842 0.9920 0.5025; 0.0136 0.7581 0.7562; 0.0166 0.7603 0.2519; 0.9817 0.4930 0.9976; 0.9844 0.4933 0.4992; 0.0167 0.2553 0.7526; 0.0170 0.2577 0.2491; 0.7660 0.9869 0.7507; 0.7681 0.9933 0.2512; 0.7442 0.7672 0.0166; 0.7352 0.7578 0.4997; 0.7652 0.4895 0.2515; 0.7362 0.2590 0.0011; 0.7343 0.2574 0.4987; 0.4870 0.9930 0.9943; 0.4853 0.9963 0.4962; 0.5011 0.7642 0.7417; 0.5147 0.7592 0.2498; 0.4878 0.4923 0.0013; 0.4865 0.4905 0.5011; 0.5179 0.2598 0.7527; 0.5152 0.2589 0.2504; 0.2595 0.9921 0.7493; 0.2646 0.9898 0.2464; 0.2312 0.7609 0.0008; 0.2308 0.7587 0.4993; 0.2656 0.4878 0.7497; 0.2649 0.4901 0.2491; 0.2323 0.2600 0.0025; 0.2334 0.2595 0.4993", "O": "0.8663 0.8551 0.8789; 0.8808 0.8498 0.6270; 0.8695 0.8558 0.3778; 0.8821 0.8543 0.1297; 0.9082 0.5976 0.8235; 0.8152 0.5871 0.5685; 0.9330 0.5892 0.3180; 0.8148 0.5893 0.0726; 0.8736 0.3482 0.8751; 0.8839 0.3489 0.6229; 0.8683 0.3547 0.3747; 0.8829 0.3560 0.1244; 0.9339 0.0843 0.8088; 0.8125 0.0848 0.5682; 0.9334 0.0897 0.3207; 0.8175 0.0906 0.0714; 0.6212 0.8616 0.8710; 0.6303 0.8935 0.6242; 0.6168 0.8930 0.3731; 0.6331 0.9004 0.1245; 0.5700 0.6555 0.5789; 0.6841 0.6616 0.3190; 0.5719 0.6598 0.0641; 0.6229 0.3990 0.8727; 0.6329 0.3893 0.6232; 0.6172 0.3944 0.3737; 0.6333 0.3936 0.1256; 0.6807 0.1526 0.8256; 0.5637 0.1602 0.5679; 0.6832 0.1611 0.3197; 0.5633 0.1614 0.0661; 0.3634 0.8559 0.8721; 0.3781 0.8561 0.6200; 0.3670 0.8538 0.3726; 0.3857 0.8540 0.1202; 0.4431 0.5894 0.8177; 0.3197 0.5921 0.5722; 0.4344 0.5887 0.3181; 0.3181 0.5906 0.0690; 0.3711 0.3552 0.8755; 0.3832 0.3532 0.6248; 0.3689 0.3559 0.3758; 0.3817 0.3535 0.1250; 0.4377 0.0819 0.8102; 0.3137 0.0881 0.5656; 0.4341 0.0874 0.3143; 0.3191 0.0872 0.0634; 0.1160 0.8937 0.8740; 0.1305 0.8934 0.6253; 0.1169 0.8954 0.3746; 0.1348 0.8928 0.1264; 0.1815 0.6565 0.8204; 0.0648 0.6585 0.5721; 0.1837 0.6593 0.3217; 0.0630 0.6606 0.0676; 0.1176 0.3967 0.8732; 0.1340 0.3953 0.6246; 0.1171 0.3937 0.3731; 0.1325 0.3984 0.1241; 0.1882 0.1638 0.8185; 0.0653 0.1600 0.5671; 0.1872 0.1616 0.3162; 0.0679 0.1622 0.0687"}}, "run_times": ["one phase's search with PET-MAD, and its r²SCAN+rVV10 relaxations in our DFT code, 6 runs (95 atoms): 505 to 1,779 s each on 4 vCPUs (AMD EPYC).", "one phase's r²SCAN+rVV10 relaxations in our DFT code as a clamped film, with starts and steps from PET-MAD, 3 runs (95 atoms): 270 to 1,338 s each on 8 vCPUs (Intel Xeon).", "r²SCAN+rVV10 relaxations and responses to fields and strains, for 2 phases, in our DFT code (95 atoms): 2,500 s on 16 vCPUs (Intel Xeon).", "the phases relaxed again in r²SCAN, in our DFT code, with steps from PET-MAD (95 atoms): 411 s on 8 vCPUs (Intel Xeon).", "r²SCAN relaxations and responses to fields and strains, for 2 phases, in our DFT code (95 atoms): 2,547 s on 16 vCPUs (Intel Xeon).", "the phases relaxed again in PBEsol, in our DFT code, with steps from PET-MAD (95 atoms): 76 s on 8 vCPUs (AMD EPYC).", "PBEsol relaxations and responses to fields and strains, for 2 phases, in our DFT code (95 atoms): 2,507 s on 16 vCPUs (Intel Xeon).", "the phases relaxed again in LDA, in our DFT code, with steps from PET-MAD (95 atoms): 121 s on 8 vCPUs (Intel Xeon).", "LDA relaxations and responses to fields and strains, for 2 phases, in our DFT code (95 atoms): 550 s on 16 vCPUs (AMD EPYC).", "HSE06 single points in our DFT code, with a search for lower electronic states (95 atoms): 422 s on 16 vCPUs (Intel Xeon)."]}